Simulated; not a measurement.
{"step": "MoO(OH)* → MoO* + OH*", "face": "Mo(111)", "about": "Part of a network of reactions for the thermal atomic layer deposition of Mo on itself. The slab was cut from the crystal at rev-vdW-DF2's lattice (a = 3.149 Å), and is 9.7 Å thick, with its lowest 50% of atoms held. In rev-vdW-DF2 its surface energy is 8% above that of the lowest face that was tried, (110). In rev-vdW-DF2's tests of this slab with Cl, CO and an adatom, a finer k-mesh than the energies' moved an energy of adsorption by up to 0.03 eV (1.5%), a wider cell (where the site was the same) by 0.010 eV (0.6%), and more held layers by 0.06 eV (3.7%), where the percentages are of those energies' mean size.", "method": "Plane-wave PAW DFT in our DFT code. rev-vdW-DF2 made the structures and vibrations, from starts that learned potentials proposed, and r²SCAN+rVV10, optB88-vdW and RPBE are single points on those structures. optB88-vdW is close kin to rev-vdW-DF2, so their agreement shows little, and RPBE has no dispersion, so it binds large fragments too weakly. A star marks what is adsorbed. Each fragment is alone in its cell on a clean face, where a film that grows is crowded and rough. Energies are electronic, with no zero-point energy unless they say so. The slab is Mo84, with its lowest 42 atoms held, in a cell of 1.20 nm² by 25 Å, with a dipole correction. Its k-mesh is 2×2 shifted for structures and 3×3 shifted for energies, which are extrapolated from a Gaussian smearing of 0.2 eV. Each energy had a search for lower electronic states. rev-vdW-DF2's also tested for a magnet, and the other methods have spin only where it found one. Wavenumbers are with the slab held still, so by the reduced mass the stretch of a bond to one of its atoms is too low, by up to about half where that atom is much the lighter. Reactants and products are each at their lowest found, and apart, from runs that aren't among those timed here. Atoms count as bonded within 1.22 times the sum of their covalent radii plus 0.1 Å, and hollows of different stacking aren't told apart.", "search": "The learned potential PET-MAD began 18 scans and 40 guesses with the bonds half made, and refined the lowest, which it also tried at 24 other places. Another learned potential climbed from 32 copies of the lowest tops. DFT tried 4 of the lowest paths, and a lower one may exist. Moves between sites and conformers are taken to be faster than the step. One calculator jumped between all these structures, which is the likely cause of any warning on its trajectory's energy.", "known_errors": ["Against 15 barriers of small molecules on Ru, Rh, Ir and NiAl, derived from measurements (three are those of functionals that match molecular beams, one of them RPBE), the mean absolute error was 0.41 eV (46% of the mean size) in rev-vdW-DF2, 0.50 (55%) in r²SCAN+rVV10, 0.35 (39%) in optB88-vdW and 0.16 (18%) in RPBE. On average rev-vdW-DF2 put the 7 from the gas 0.56 eV (77%) too low, the 5 splittings on the surface 0.29 eV (31%) too low and the 3 recombinations 0.28 eV (22%) too high. In rev-vdW-DF2, 29 differences between them of over 0.2 eV (0.87 on average) were 58% off, and 86% had the right sign. So rev-vdW-DF2 missed our pass mark (0.2 eV and 25%, with differences under 50% off and 85% right in sign). RPBE met it. Trends between faces are barely tested. No measured case had a halogen, a precursor or a large ligand, or was on Mo or a silicide.", "In all 26 whole reactions that were checked against tabulated enthalpies (of metal halides, carbonyls and RuO₄), all four methods put the way from the gaseous precursor to the film too far uphill, by a mean 1.6 to 1.9 eV a molecule (47% to 57% of the mean size). Their spread doesn't show this error, and how it's shared among the steps is unknown.", "A random 162 steps were searched again on PET-MAD alone, about three times as hard and from another seed. In rev-vdW-DF2 its top was over 0.1 eV lower (about 14% of a typical barrier) in 24, and that much higher in 11. Only 10 of the lower ones were converged saddles that lead to the products, and those were at most 0.5 eV lower.", "As a test of the program alone, VASP made r²SCAN+rVV10 single points on the same structures for 1099 steps of smaller fragments without spin. Its barriers differed from our DFT code's by a mean 0.004 eV (0.6% of their mean size), and by at most 0.03."], "outcome": "In DFT a rough band between a minimum of the reactants and one of the products showed no saddle above both, so the top is the highest minimum on it.", "top_above_the_reactants_eV": {"rev-vdW-DF2": 0.67, "r²SCAN+rVV10": 0.78, "optB88-vdW": 0.65, "RPBE": 0.42, "range": "0.36 eV, 57% of their mean size (0.13 eV without RPBE)"}, "reaction_energy_eV": {"rev-vdW-DF2": 0.38, "r²SCAN+rVV10": 0.41, "optB88-vdW": 0.36, "RPBE": 0.24, "range": "0.17 eV, 49% of their mean size (0.05 eV without RPBE)", "signs": "agree"}, "rates": {"about": "By transition-state theory, at kT/h over the highest in free energy of the top and the two sides, with no tunnelling, diffusion or count of equivalent paths. Where two fragments meet, a constant is per site, and is to be multiplied by both coverages. The adsorbate's atoms vibrate harmonically on a rigid slab, with imaginary modes and those under 50 cm⁻¹ raised to that, which understates the entropy of what is loosely bound.", "°C": [200, 300, 400], "forward": {"rev-vdW-DF2_zero_point_change_to_the_top_eV": -0.05, "rev-vdW-DF2_prefactor_over_the_top_at_300_°C_per_s": "2.2e+14", "log10_rate_constant_per_s": {"rev-vdW-DF2": [7.6, 8.9, 9.9], "r²SCAN+rVV10": [6.4, 7.9, 9.0], "optB88-vdW": [7.9, 9.1, 10.0], "RPBE": [10.3, 11.1, 11.7], "range": [3.9, 3.2, 2.7], "range_without_RPBE": [1.5, 1.2, 1.0]}}, "backward": {"rev-vdW-DF2_zero_point_change_to_the_top_eV": -0.03, "rev-vdW-DF2_prefactor_over_the_top_at_300_°C_per_s": "9.9e+13", "log10_rate_constant_per_s": {"rev-vdW-DF2": [11.1, 11.7, 12.2], "r²SCAN+rVV10": [10.3, 11.0, 11.6], "optB88-vdW": [11.2, 11.8, 12.2], "RPBE": [12.3, 12.7, 13.0], "range": [2.0, 1.7, 1.4], "range_without_RPBE": [0.9, 0.8, 0.6]}}}, "in_rev-vdW-DF2": {"apart": {"MoO(OH)*": "Mo to 7 Mo; O to 1 Mo; O to 2 Mo", "MoO*": "Mo to 7 Mo; O to 1 Mo", "OH*": "O to 2 Mo"}, "along_the_path": {"before": {"eV_against_the_top_on_the_structures_mesh": -0.47, "parting_Mo1–O2_Å": 2.12, "bonded": "Mo to 7 Mo; O to 1 Mo (×2)"}, "top": {"eV_against_the_top_on_the_structures_mesh": 0.0, "parting_Mo1–O2_Å": 3.45, "bonded": "Mo to 7 Mo; O to 1 Mo (×2)"}, "after": {"eV_against_the_top_on_the_structures_mesh": 0.0, "parting_Mo1–O2_Å": 3.45, "bonded": "Mo to 7 Mo; O to 1 Mo (×2)"}}, "at_the_top": {"bonds_to_the_slab_Å": {"Mo1–Mo(s)": [2.5, 2.63, 2.69, 2.69, 3.02, 3.04, 3.08], "O2–Mo(s)": [1.91], "O4–Mo(s)": [1.93]}, "own_bonds_Å": {"O2–H3": 0.97, "Mo1–O4": 1.94}, "bader_charge_e": -1.12, "bader_charges_e": {"Mo1": 0.44, "O2": -1.11, "H3": 0.56, "O4": -1.01}, "work_function_eV": {"clean": 4.27, "with_it": 4.54}, "d_band_centre_of_the_bonded_atoms_when_clean_eV": -0.17, "largest_move_of_a_slab_atom_Å": 0.28, "wavenumbers_cm-1": "52 85 114 143 171 192 201 367 414 577 617 3668", "structure_Å": "Mo1 0.00 0.00 0.92; O2 3.19 -0.67 2.04; H3 3.73 -1.39 2.43; O4 -1.12 -1.26 1.88; Mo(s) 0.03 0.01 -1.58; Mo(s) 0.86 -2.39 -0.70; Mo(s) 1.74 1.98 -0.68; Mo(s) -2.51 0.51 -0.71; Mo(s) 2.52 -0.41 0.28; Mo(s) -1.69 -1.95 0.17; Mo(s) -0.78 2.43 0.06"}}, "notes": ["Another path has a saddle in rev-vdW-DF2, at +0.09 eV from this top."], "run_times": ["a search for a fragment's poses with the learned potential PET-MAD (88 atoms): 781 s on 16 vCPUs (Intel Xeon).", "a search for a step's saddles with the learned potential PET-MAD (88 atoms): 1,048 s on 16 vCPUs (Intel Xeon).", "rev-vdW-DF2 search for a saddle and its ends in our DFT code, with the learned potential PET-MAD choosing the steps, 2 runs (88 atoms): 900 to 10,980 s each on 16 vCPUs (Intel Xeon).", "rev-vdW-DF2 relaxation of a slab in our DFT code (84 atoms): 71 s on 16 vCPUs (Intel Xeon).", "rev-vdW-DF2 single point on a slab in our DFT code, with a search for lower electronic states, 3 runs (84 to 88 atoms): 55 to 1,285 s each on 16 vCPUs (AMD EPYC, Intel Xeon).", "r²SCAN+rVV10 single point on a slab in our DFT code, with a search for lower electronic states, 2 runs (84 to 88 atoms): 183 to 293 s each on 16 vCPUs (AMD EPYC).", "optB88-vdW single point on a slab in our DFT code, with a search for lower electronic states, 2 runs (84 to 88 atoms): 80 to 81 s each on 16 vCPUs (AMD EPYC, Intel Xeon).", "RPBE single point on a slab in our DFT code, with a search for lower electronic states, 2 runs (84 to 88 atoms): 129 to 168 s each on 16 vCPUs (AMD EPYC, Intel Xeon).", "searches for saddles and their ends with a learned potential, and not DFT (88 atoms): 20 s on one shared H100.", "rev-vdW-DF2 force constants of an adsorbate by finite differences in our DFT code (88 atoms): 1,229 s on 16 vCPUs (Intel Xeon)."]}